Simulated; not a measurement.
{"formula": "CaMg2Au", "space_group": "Cmcm", "property": "surface energy and work function", "of": {"face": "(0 0 1)", "termination": "Mg, with CaAu at 1.59 Å beneath it as cut"}, "method": {"name": "r²SCAN on a slab", "program": "dft", "known_error": "In our r²SCAN tests, work functions were 0.2 eV too low on average and up to 0.7 (37 faces of 16 crystals), and five elements' mean surface energies within 21% of measurement; compounds' are untested."}, "notes": ["The surface stress is rough: in our test on one face of a metal, it went from 0.8 to 1.9 N/m with the mesh and the thickness.", "The slab is bare and stoichiometric. A learned potential (PET-OMat) chose its cut and starting positions, from which r²SCAN relaxed it. A reconstruction may have been missed, and no other thickness was tried.", "The values leave out spin–orbit coupling."], "structure": {"cell": {"a": 4.343, "b": 10.653, "c": 8.259}, "sites": [["Ca", "4c", 0, 0.0566, 0.25], ["Mg", "8f", 0, 0.345, 0.0571], ["Au", "4c", 0, 0.7687, 0.25]], "relaxed_in": "r²SCAN", "starting_structure": "a calculated one from the Materials Cloud three-dimensional crystals database, as copied in the data set Massive Atomic Diversity", "slab": {"atoms": 16, "thickness_A": 16.5, "surface_cell": {"a": 4.34, "b": 5.75, "gamma": 67.8}}}, "values": {"surface_energy_J_per_m2": 0.86, "work_function_eV": 3.29, "tensile_surface_stress_averaged_over_directions_N_per_m": 0.6, "outer_atoms_move_out_from_slab_middle_A": {"Mg": -0.12}}, "ground_state": {"method": "r²SCAN", "program": "dft", "energy_above_hull_meV_per_atom": 0, "magnetic_order": "none"}, "notes_on_the_results": {"notes": ["The cut breaks 17.3 Ca–Mg (3.50 Å), 13.0 Mg–Mg (3.11 to 3.43 Å) and 8.6 Mg–Au (2.81 Å) bonds per nm², for the two new faces together."]}, "run_times": {"this_property": ["The learned potential PET-OMat, first guess at the structure, which DFT may not use (8 atoms): 8 s on 4 vCPUs (AMD EPYC).", "The learned potential PET-OMat, screening and relaxations of candidate slabs, 3 runs (at most 112 atoms): from 20 s (1 face) to 2.4 min (13 faces) on 16 vCPUs, summing to 3.2 min.", "r²SCAN relaxation in a fixed cell, 3 runs (cell with vacuum): from 17 s (16 atoms, 81 k-points, 3 steps) to 60 s (40 atoms, 20 k-points, 4 steps) on 16 vCPUs (AMD EPYC), summing to 1.8 min.", "r²SCAN single point, 6 runs: from 12 s (8 atoms, 1,183 k-points) to 67 s (40 atoms, 42 k-points, cell with vacuum) on 16 vCPUs (AMD EPYC), summing to 2.6 min.", "Together these used 2.0 vCPU-hours.", "These runs were for 3 cuts of its faces together."]}}